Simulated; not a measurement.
{"formula": "Cs3PtH5", "space_group": "P4/mbm", "property": "orbital make-up of the electronic states", "method": {"name": "r²SCAN, with Löwdin's projections of the states", "program": "our DFT code", "known_error": "In our tests on 61 crystals, our DFT code and VASP agreed within 0.05 eV on a centre and 1 point on a share nine times in ten, but another choice of orbitals often changes a share by 10 to 60% of itself, and typically moves a centre by 0.1 eV, or by 0.3 for an early metal's d and 0.7 for a metal's p."}, "notes": ["Our DFT code projects the states on free atoms' orbitals, made orthogonal by Löwdin's method, and our own script averages over energy, so counts and shares are approximate.", "A shell's centre is the mean energy of the middle 80% of its filled states, over all its element's atoms, and its marks are the means around their 10% and 90% points. Its count includes its share of the bonds, so a formally empty shell has one too.", "Energies are from the valence-band top, and states are counted down to −12 eV, or −17 for Cs 5p. A shell may have gaps between its marks, so its centre is a mean and needn't be a level. Weight in a distant band can pull a mark far out, and the centre too.", "The shares of the highest filled and the lowest empty state are means over any states that are degenerate with them. Those within 0.3 eV can differ, since a flatter band nearby can outweigh that state.", "The empty d shell of Cs isn't projected on, so the other atoms' shares take in part of that weight.", "These states are calculated without spin–orbit coupling, which would split Cs 5p and Pt 5d.", "The remaining notes are on the crystal's structure and ground state.", "The gap in r²SCAN is typically 20 to 30% too narrow, by our tests."], "caution": "Some of these results are doubtful; see the notes after them.", "values": {"filled_shells": {"Cs 5p": {"electrons_per_atom": 6.0, "centre_eV": -8.58, "lower_mark_eV": -9.0, "upper_mark_eV": -8.2}, "Pt 5d": {"electrons_per_atom": 9.1, "centre_eV": -1.77, "lower_mark_eV": -5.2, "upper_mark_eV": -1.0}, "H 1s": {"electrons_per_atom": 1.4, "centre_eV": -2.44, "lower_mark_eV": -5.8, "upper_mark_eV": -0.7}}, "shares_within_0.3_eV_of_the_valence_band_top_percent": {"H 1s": 86, "the rest": 14}, "shares_within_0.3_eV_of_the_conduction_band_bottom_percent": {"H 1s": 7, "the rest": 93}, "shares_of_the_highest_filled_state_percent": {"H 1s": 91, "the rest": 9}, "shares_of_the_lowest_empty_state_percent": {"H 1s": 11, "the rest": 89}}, "structure": {"cell": {"a": 8.142, "c": 6.247}, "sites": [["Cs", "2a", 0, 0, 0], ["Cs", "4h", 0.1839, 0.6839, 0.5], ["Pt", "2d", 0, 0.5, 0], ["H", "2b", 0, 0, 0.5], ["H", "8k", 0.3975, 0.8975, 0.1844]], "relaxed_in": "r²SCAN", "starting_structure": "a calculated one from the Materials Project"}, "ground_state": {"method": "r²SCAN", "program": "our DFT code", "energy_above_hull_meV_per_atom": 3, "magnetic_order": "none"}, "notes_on_the_results": {"notes": ["The highest energy at which Cs 5p holds most of the states is −8.05 eV, and the next band begins 2.20 eV above that.", "The rest of the states lies in shells that aren't named, such as most elements' outer s, or in no orbital, as between the atoms. At the conduction-band bottom it is so large that the named shells are a poor description. Most metals' empty p shells aren't projected on, so their neighbours' counts and shares take in part of that weight."]}, "run_times": {"this_property": ["Our DFT code, r²SCAN single point with density of states (18 atoms, 36 k-points, 441-point k-mesh for the density of states): 12 s on 16 vCPUs (AMD EPYC)."]}}